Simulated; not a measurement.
{"formula": "Au14SbAs", "space_group": "Amm2", "property": "Mössbauer parameters", "of": {"nucleus": "121Sb"}, "method": {"name": "r²SCAN", "program": "dft", "known_error": "In our tests its isomer shifts missed 16 measured ones by 0.5 mm/s on average, and its quadrupole couplings missed 83 measured ones of various elements, three of them Sb's, by 10% in the median."}, "notes": ["The parameters are for atoms at rest. Velocities are for the γ ray of 37.13 keV. The coupling is eQVzz, for the ground level's tabulated quadrupole moment Q of −543 mb (Stone, IAEA, INDC(NDS)-0833, 2021).", "The isomer shift is against InSb, from the density at the nucleus by a straight line that is fitted to the measured shifts of 16 sites. In our tests that line put InSb itself at +0.47 mm/s, and not at zero. How well it ranks similar crystals hasn't been tested.", "Spin–orbit coupling is left out, which can move the gradients at and beside Au and Sb. In our tests it moved some heavy elements' by next to nothing, and Bi's in Bi₂Se₃ by over half."], "caution": "Some of these results are doubtful; see the notes after them.", "values": {"sites": {"Sb": {"isomer_shift_mm_per_s": -3.8, "quadrupole_coupling_mm_per_s": 0.78, "Vzz_1e21_V_per_m2": -1.77, "asymmetry": 0.13, "Vzz_axis": "along c"}}}, "structure": {"cell": {"a": 9.723, "b": 5.882, "c": 10.144}, "sites": [["Au", "2a", 0, 0, -0.0007], ["Au", "2a", 0, 0, 0.5], ["Au", "4c", 0.245, 0, 0.6677], ["Au", "4c", 0.25, 0, 0.1641], ["Au", "4d", 0, 0.2473, 0.2471], ["Au", "4e", 0.5, 0.2447, 0.7562], ["Au", "8f", 0.2431, 0.2497, 0.9148], ["Sb", "2b", 0.5, 0, 0.5013], ["As", "2b", 0.5, 0, 1.0203]], "relaxed_in": "r²SCAN", "starting_structure": "a calculated one from the Alexandria database"}, "ground_state": {"method": "r²SCAN", "program": "dft", "energy_above_hull_meV_per_atom": 99, "magnetic_order": "none"}, "notes_on_the_results": {"notes": ["At Sb, a coarser mesh of k-points changes the quadrupole coupling by 0.12 mm/s.", "By Löwdin's projections, Sb's valence shell holds 1.86 s and 3.33 p electrons, of which the p orbital along the axis of Vzz holds 1.17 electrons, and the two across it 1.08 each on average. These counts move charge from anions to cations, so they compare only between sites with like neighbours, and to about 0.03 electron. In our tests an imbalance of under 0.2 electron followed the gradient poorly. In a few test crystals an s electron was worth about −19 mm/s of shift, and a p electron +1."]}, "run_times": {"this_property": ["r²SCAN single point with electric field gradients, 2 runs (16 atoms): 43 s (375 k-points) and 54 s (640 k-points) on 16 vCPUs (Intel Xeon).", "r²SCAN single point (16 atoms, 864 k-points): 3.3 min on 16 vCPUs (Intel Xeon).", "Together these used 78 vCPU-minutes."]}}